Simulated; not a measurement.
{"formula": "Mg3TeSe2", "space_group": "Cc", "property": "point defect", "of": {"defect": "Se vacancy", "site": ["Se", "4a", 0.3928, 0.2544, 0.6339]}, "method": {"name": "DD-RSH-CAM supercell at one k-point, with the atoms held where r²SCAN+rVV10 left them after a search in PBEsol, and corrected for its size", "program": "VASP 6.6.1, with our DFT code for the band gap and the permittivities, and pydefect 0.10.1 for the correction", "known_error": "Seven anion vacancies' levels were 0.2 eV from measured ones on average."}, "notes": ["Charges from +2 to −2 were calculated, in a supercell of 48 atoms whose images lie 11.4 Å apart. There, at one mean-value k-point, away from Γ, VASP relaxed 14 defect structures with PBEsol, and then, with r²SCAN+rVV10, the best at each charge that the defect held. A relaxation stops, often at its first step in the second functional, once it is predicted to gain under 4 meV more in the first or 8 meV in the second, and that gain is counted. One that runs out of steps may have up to 50 meV left. The size correction (after Kumagai and Oba) uses a static permittivity of 6.9 to 7.0 by axis. Of two sites it is on the one that is lowest at a charge of +2, by 0.05 eV in PBEsol. Its other charges were started only there, and on another site its levels may differ.", "The remaining notes are on the crystal's structure and ground state.", "The gap in r²SCAN+rVV10 is typically 20 to 30% too narrow, by our tests.", "With spin–orbit coupling a gap in r²SCAN+rVV10 is usually too narrow, so it needn't be nearer the real one than the gap without."], "structure": {"cell": {"a": 7.461, "b": 12.939, "c": 7.452, "beta": 109.3}, "sites": [["Mg", "4a", 0, 0.0824, 0], ["Mg", "4a", 0.0262, 0.239, 0.5018], ["Mg", "4a", 0.031, 0.4057, 0.0222], ["Te", "4a", 0.3934, 0.086, 0.1308], ["Se", "4a", 0.3928, 0.2544, 0.6339], ["Se", "4a", 0.3947, 0.4175, 0.1332]], "relaxed_in": "r²SCAN+rVV10", "starting_structure": "a calculated one from the Alexandria database"}, "values": {"host_band_gap_eV": 4.04, "stable_charges": [2, 0, -1], "transition_levels": [{"charges": "+2/0", "above_valence_band_eV": 2.24, "below_conduction_band_eV": 1.8}, {"charges": "0/-1", "above_valence_band_eV": 3.62, "below_conduction_band_eV": 0.42}]}, "ground_state": {"method": "r²SCAN+rVV10", "program": "our DFT code", "energy_above_hull_meV_per_atom": 27, "magnetic_order": "none"}, "notes_on_the_results": {"notes": ["VASP then ran DD-RSH-CAM on five of the defect's structures and on the perfect cell, with the atoms held. Those are the states that were stable in r²SCAN or might become so, and the hybrid hasn't tested any other charge. The valence-band top is the perfect cell's highest level, moved by r²SCAN's step from its k-point to the true top, and the gap of 4.0 eV is DD-RSH-CAM's by our DFT code. These values leave out spin–orbit coupling, which narrows the ground state's gap by 0.13 eV. DD-RSH-CAM's share of exact exchange falls from 100% at short range to 22% at long range, which is the inverse of the crystal's electronic permittivity, and is half way between at 0.4 Å.", "As the Fermi level rises through the gap, the defect's charge goes from +2 to 0, then −1. (+2/0) lies 2.24 eV above the valence-band top and 1.80 eV below the conduction-band bottom. It takes more than one electron at once (negative U), and there the charge +1 lies 0.11 eV higher. (0/−1) lies 3.62 eV above the valence-band top and 0.42 eV below the conduction-band bottom.", "Counting from the valence-band top, the study from r²SCAN+rVV10's energies, in HSE06's gap of 3.2 eV, has (+2/0) at 1.58 eV; (0/−1) at 3.08 eV. That puts (+2/0) 1.66 eV and (0/−1) 0.17 eV below HSE06's conduction-band bottom.", "At a charge of +2, its 4 nearest Mg (at first 2.58 Å away) move by 0.6 to 0.8 Å outwards. At a charge of 0, its 4 nearest Mg (at first 2.58 Å away) move about 0.3 Å inwards. At a charge of −1, with one unpaired electron and 53% of the atoms' spin on four Mg, its 4 nearest Mg (at first 2.58 Å away) move about 0.4 Å inwards."]}, "run_times": {"this_property": ["Our DFT code, r²SCAN DFPT permittivity and Born charges with their ground state (12 atoms, 60 k-points, further k-points of its own for the field's response): 62 s on 16 vCPUs (AMD EPYC).", "Our DFT code, RPA@r²SCAN dielectric matrix at one q-point with its ground state (12 atoms, 3 k-points, 1,416 empty bands, 150 eV screening cutoff): 58 s on 16 vCPUs (AMD EPYC).", "Our DFT code, DD-RSH-CAM single point (12 atoms, 3×3×3 k-mesh): 70 s on 16 vCPUs (AMD EPYC).", "Our DFT code, DD-RSH-CAM's screened stand-in single point with band energies (12 atoms, 3×3×3 k-mesh, bands at 2 k-points): 2.0 min on 16 vCPUs (AMD EPYC).", "Our DFT code, r²SCAN single point, 2 runs (12 atoms): 14 s (3×3×3 k-mesh) and 37 s (5×5×5 k-mesh) on 4 vCPUs (AMD EPYC).", "Our DFT code, r²SCAN single point with band energies (12 atoms, 3×3×3 k-mesh, bands at 77 k-points): 17 s on 16 vCPUs (AMD EPYC).", "Our DFT code, r²SCAN single point with band energies, 2 runs (12 atoms): 19 s (3×3×3 k-mesh, bands at 10 k-points) and 27 s (4×4×4 k-mesh, bands at 4 k-points) on 4 vCPUs (AMD EPYC).", "Our DFT code, HSE06 single point with band energies (12 atoms, 3×3×3 k-mesh, bands at 2 k-points): 2.1 min on 16 vCPUs (AMD EPYC).", "Our DFT code, r²SCAN DFPT Γ-point phonons, permittivity and Born charges with their ground state (12 atoms, 3×3×3 k-mesh, further k-points of its own for the field's response): 74 s on 16 vCPUs (AMD EPYC).", "pydefect, finite-size charge corrections, 19 runs: 2 to 4 s each on 4 vCPUs, summing to 45 s.", "Its runs, timed or not, include those on the perfect crystal, and the semilocal search for the defect's structures."]}}